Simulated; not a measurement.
{"property": "binding energies and charge levels of a defect pair", "host": "Hf₀.₅Zr₀.₅O₂ in hafnia's polar orthorhombic form, with Hf and Zr in alternate (001) planes", "formula": "HfZrO4", "space_group": "Pc", "defect": "Sr on a site of Hf next to Sr on a site of Hf", "symbol": "Sr_Hf–Sr_Hf", "method": "The defects' values and the gaps are calculated by DFT, and not measured. The main ones are the hybrid HSE06's, with PBE0's and r²SCAN's beside them where those were obtained. The program is the DFT code, a plane-wave PAW code, at 420 eV, with one mean-value k-point in each supercell. In every functional the cell is held at r²SCAN's lattice, and the host's sites and the distances between them are r²SCAN's. At each charge r²SCAN relaxed many starts in the small cell (sites, bonds made or broken, spins and random moves), and the best of those in the main cell. HSE06 then relaxed the best few at the charges that might be stable, with further starts where a carrier might settle on one atom. PBE0, whose gap is wider, relaxed HSE06's lowest states again. Charged cells have Kumagai and Oba's correction (Phys. Rev. B 89, 195205), by our own code, with the static permittivity. Band edges are the perfect crystal's in the same functional, a hybrid's from a coarse mesh plus r²SCAN's change to a fine one, and they aren't shifted to the measured gap. As a check of the size, r²SCAN's lowest structures were relaxed again in the large cell. There is no spin–orbit coupling, dispersion term or vibrational energy. Each run's spin is collinear and fixed. Open shells with no net spin were tried only on dangling bonds in a covalent crystal, or where some moments had turned over by themselves. Holes on separate anions were mostly tried only with parallel spins, so their net spin is undecided.", "known_error": "Against 60 measured levels of pairs, most of them in Si and none a deep one in an oxide, this method's HSE06 missed by 0.09 eV on average and by at most 0.42, so close levels or spins may be in the wrong order, and 14 of the 60 came out metastable or at or beyond a band's edge. Against 18 measured binding energies HSE06 missed by 0.21 eV on average and by at most 0.74, nearly always binding too strongly. Other functionals' values weren't checked against measurements. Levels in wide-gap oxides and nitrides are probably less sure, since they move with the share of exact exchange. The large cell moved about 95% of r²SCAN's levels and bindings by 0.09 eV or less, though it tends to move a layered host's further. Searching 61 defects again, with three times the random moves, found a lower state in HSE06 for 5 of them, by 0.2 to 0.5 eV, and at 7 of 183 stable charges.", "definitions": "The two parts are nearest neighbours of their kinds of site, and an interstitial lies beside its partner or on an atom beside it. A binding energy is the separate parts' energy less the pair's, so it's positive where they attract. At a fixed charge the parts share it in the cheapest way that their counted states allow, which may leave a hole (h⁺) or an electron (e⁻) to the crystal. At a given Fermi level each has its own stable charge, and electrons come and go at that level. A neutral defect is the lowest of its neutral state and its charged ones with their carriers given to the crystal, at the band's edge or self-trapped. Each charge has the lowest sites, shape and spin that were found for it, so a level may join states on unlike sites. Levels are thermodynamic. Stable charges, structures and unlabelled values are HSE06's. A level at or just beyond an edge is of a localised state, and may lie inside the real gap, above all where HSE06's is too narrow. Another functional's values are for the same charges, from its own valence band, and may lie outside its own gap. They're left out where no such state was obtained in it, or its lowest isn't counted. A state isn't counted if a carrier has over 30% of its weight spread on the far half of the atoms, so shallow, hydrogen-like levels are missing, and such a donor or acceptor shows as charged across the gap. Nor is one in which the host breaks down at an extreme charge, by joining its anions with more holes than the parts bring or by further atoms leaving their sites, though most that have a milder charge's shape do count, as do most pairs with v_O at +2. Such states weren't searched in full. A state's energy is its cell's less the perfect cell's, with its electrons exchanged at the valence band's top and no reservoir for its atoms. Its nearest atoms are in Å from its middle. An atom's moment is the spin in its share of the cell, which can be a neighbour's dangling bond's. A small v is a vacancy.", "notes_with_values_in_HSE06_unless_they_name_another_method": ["At charges of +5 and above the search is much less sure in this polar host. In HSE06, like defects in polar HfO₂ and Hf₀.₅Zr₀.₅O₂ differed there by up to 2 eV.", "Some of these results are doubtful; see the notes after them."], "band_gap_eV": {"HSE06": 5.58, "PBE0": 6.35, "r2SCAN": 4.47}, "binding_energies": {"at_fixed_charge": [{"reaction": "Sr_Hf(0) + Sr_Hf(+1) → Sr_Hf–Sr_Hf(+1)", "binding_eV": {"HSE06": 0.76, "r2SCAN": 0.74}}, {"reaction": "Sr_Hf(0) + Sr_Hf(0) → Sr_Hf–Sr_Hf(0)", "binding_eV": {"HSE06": 0.72, "PBE0": 0.72, "r2SCAN": 0.68, "r2SCAN_in_the_large_cell": 0.71}}, {"reaction": "Sr_Hf(-2) + Sr_Hf(0) → Sr_Hf–Sr_Hf(-2)", "binding_eV": {"HSE06": 0.28, "PBE0": 0.28, "r2SCAN": 0.28, "r2SCAN_in_the_large_cell": 0.28}}, {"reaction": "Sr_Hf(-2) + Sr_Hf(-2) → Sr_Hf–Sr_Hf(-4)", "binding_eV": {"HSE06": -0.7, "PBE0": -0.7, "r2SCAN": -0.72, "r2SCAN_in_the_large_cell": -0.73}}], "by_fermi_level_in_HSE06": [{"fermi_level": "the host's own trapped hole's", "reaction": "Sr_Hf(+2) + Sr_Hf(+2) + 3 e⁻ → Sr_Hf–Sr_Hf(+1)", "doubt": "Undecided, since in HSE06 it would move by -1.3 eV with the rearranged states that aren't counted.", "binding_eV": {"HSE06": -0.09}}, {"fermi_level": "mid-gap", "reaction": "Sr_Hf(-2) + Sr_Hf(-2) → Sr_Hf–Sr_Hf(-4)", "binding_eV": {"HSE06": -0.7}}, {"fermi_level": "the conduction band's bottom", "reaction": "Sr_Hf(-2) + Sr_Hf(-2) → Sr_Hf–Sr_Hf(-4)", "binding_eV": {"HSE06": -0.7}}], "between_neutral_defects_in_HSE06": {"binding_eV": {"HSE06": 0.72}, "with_their_carriers_in_the_crystal": []}}, "stable_charges_in_HSE06": [1, 0, -2, -4], "charge_transition_levels": [{"transition": "(+1/0)", "above_valence_band_eV": {"HSE06": 0.74, "r2SCAN": 0.11}, "below_conduction_band_in_HSE06_eV": 4.84}, {"transition": "(0/-2)", "above_valence_band_eV": {"HSE06": 1.41, "PBE0": 1.79, "r2SCAN": 0.56, "r2SCAN_in_the_large_cell": 0.59}, "below_conduction_band_in_HSE06_eV": 4.18}, {"transition": "(-2/-4)", "above_valence_band_eV": {"HSE06": 1.67, "PBE0": 2.06, "r2SCAN": 0.86, "r2SCAN_in_the_large_cell": 0.88}, "below_conduction_band_in_HSE06_eV": 3.91}], "levels_of_metastable_charges_between": [{"transition": "(0/-1)", "above_valence_band_eV": {"HSE06": 1.74, "r2SCAN": 0.69}, "below_conduction_band_in_HSE06_eV": 3.84}, {"transition": "(-1/-2)", "above_valence_band_eV": {"HSE06": 1.07, "r2SCAN": 0.44}, "below_conduction_band_in_HSE06_eV": 4.51}, {"transition": "(-2/-3)", "above_valence_band_eV": {"HSE06": 1.83, "r2SCAN": 0.85}, "below_conduction_band_in_HSE06_eV": 3.75}, {"transition": "(-3/-4)", "above_valence_band_eV": {"HSE06": 1.51, "r2SCAN": 0.88}, "below_conduction_band_in_HSE06_eV": 4.07}], "parts_alone": {"Sr_Hf": {"stable_charges_in_HSE06": [2, 1, 0, -2], "charge_transition_levels": [{"transition": "(+2/+1)", "above_valence_band_eV": {"HSE06": 0.59, "PBE0": 0.97, "r2SCAN": 0.0, "r2SCAN_in_the_large_cell": 0.0}, "below_conduction_band_in_HSE06_eV": 4.99}, {"transition": "(+1/0)", "above_valence_band_eV": {"HSE06": 0.7, "PBE0": 1.08, "r2SCAN": 0.04, "r2SCAN_in_the_large_cell": 0.05}, "below_conduction_band_in_HSE06_eV": 4.89}, {"transition": "(0/-2)", "above_valence_band_eV": {"HSE06": 1.19, "PBE0": 1.57, "r2SCAN": 0.36, "r2SCAN_in_the_large_cell": 0.37}, "below_conduction_band_in_HSE06_eV": 4.4}], "levels_of_metastable_charges_between": [{"transition": "(0/-1)", "above_valence_band_eV": {"HSE06": 1.37, "PBE0": 1.74, "r2SCAN": 0.36, "r2SCAN_in_the_large_cell": 0.36}, "below_conduction_band_in_HSE06_eV": 4.22}, {"transition": "(-1/-2)", "above_valence_band_eV": {"HSE06": 1.01, "PBE0": 1.39, "r2SCAN": 0.37, "r2SCAN_in_the_large_cell": 0.39}, "below_conduction_band_in_HSE06_eV": 4.57}]}}, "states": [{"method": "HSE06", "charge": 1, "stable_for_fermi_levels_eV": [0.0, 0.74], "net_spin_μB": 1, "structure": "One O lies between the sites, with 1 O at 1.43 Å, 1 Zr at 2.07 Å and 2 Sr at 2.29 to 2.44 Å. One O lies between the sites, with 1 O at 1.44 Å, 2 Zr at 2.14 to 2.22 Å and 1 Hf at 2.47 Å. One Sr lies on a 7-fold site of Hf, with 8 O at 2.27 to 3.01 Å. One Sr lies on a 7-fold site of Hf, with 6 O at 2.29 to 2.40 Å. A 3-fold site of O is empty, 1.90 Å from the O, 4.16 Å from the O and 2.24 Å from the Sr. A 3-fold site of O is empty, 1.66 Å from the O, 1.26 Å from the O and 4.10 Å from the Sr. The two empty sites are 2.97 Å apart. Its largest moments, in μB, are 0.60 on O.", "energy_eV": {"HSE06": 24363.538}, "of_which_Kumagai_Oba_correction_eV": -0.102, "nearest_atoms": ["O -0.33 -0.31 0.33", "O 1.35 0.26 2.18", "Sr -2.23 -1.29 -0.84", "Sr 0.47 1.35 -1.04", "O -1.40 -0.30 1.27", "O 2.21 0.26 3.34", "Zr 0.20 -1.61 1.85", "Zr 3.01 1.48 1.62", "O -3.62 -2.47 0.52", "O 2.40 0.24 -1.70", "O -2.92 0.81 -1.54", "O -1.16 2.52 -2.29", "O 1.79 2.88 -2.27", "O -1.00 2.40 0.49", "O -3.79 -2.50 -2.20", "O -0.86 -2.71 -2.21", "O 1.84 2.66 0.43", "Zr 0.31 -1.52 -3.57", "O -0.32 -0.50 3.79", "Hf 0.47 1.35 4.21", "O -0.87 -2.90 0.52", "O -1.50 -0.40 -3.87", "O 1.62 2.72 2.97", "O 3.68 -0.30 0.89", "O 1.78 -2.32 0.42", "O 1.66 -2.43 3.00"]}, {"method": "HSE06", "charge": 0, "stable_for_fermi_levels_eV": [0.74, 1.41], "net_spin_μB": 0, "structure": "One O lies between the sites, with 1 O at 1.43 Å, 1 Zr at 2.07 Å and 2 Sr at 2.29 to 2.45 Å. One O lies between the sites, with 1 O at 1.44 Å, 2 Zr at 2.14 to 2.22 Å and 1 Hf at 2.46 Å. One Sr lies on a 7-fold site of Hf, with 8 O at 2.25 to 3.05 Å. One Sr lies on a 7-fold site of Hf, with 6 O at 2.29 to 2.41 Å. A 3-fold site of O is empty, 1.91 Å from the O, 4.17 Å from the O and 2.26 Å from the Sr. A 3-fold site of O is empty, 1.65 Å from the O, 1.28 Å from the O and 4.10 Å from the Sr. The two empty sites are 2.97 Å apart.", "energy_eV": {"HSE06": 24364.278}, "of_which_Kumagai_Oba_correction_eV": 0, "nearest_atoms": ["O -0.32 -0.30 0.33", "O 1.35 0.27 2.19", "Sr -2.21 -1.34 -0.83", "Sr 0.45 1.35 -1.05", "O -1.39 -0.30 1.27", "O 2.22 0.27 3.34", "Zr 0.20 -1.60 1.85", "Zr 3.00 1.49 1.62", "O -2.93 0.65 -1.60", "O -3.63 -2.48 0.53", "O 2.40 0.27 -1.69", "O -1.17 2.54 -2.28", "O -1.00 2.42 0.47", "O 1.78 2.89 -2.27", "O -0.86 -2.72 -2.23", "O -3.80 -2.51 -2.20", "O 1.83 2.67 0.42", "Zr 0.29 -1.51 -3.59", "O -0.32 -0.49 3.80", "Hf 0.47 1.36 4.21", "O -0.85 -2.91 0.53", "O 1.62 2.74 2.96", "O -1.50 -0.39 -3.96", "O 3.67 -0.29 0.89", "O 1.61 -2.29 -2.14", "O 1.78 -2.31 0.42"], "next_state_found": {"method": "HSE06", "higher_by_eV": {"HSE06": 0.42}, "net_spin_μB": 0, "structure": "One O lies between the sites, with 1 O at 1.44 Å, 1 Zr at 2.12 Å and 2 Hf at 2.29 to 2.52 Å. One O lies between the sites, with 1 O at 1.44 Å, 1 Zr at 2.11 Å and 1 Hf at 2.20 Å. One Sr lies on a 7-fold site of Hf, with 8 O at 2.32 to 2.91 Å. One Sr lies on a 7-fold site of Hf, with 8 O at 2.33 to 2.86 Å. A 4-fold site of O is empty, 1.17 Å from the O, 1.59 Å from the O and 5.49 Å from the Sr. A 4-fold site of O is empty, 3.55 Å from the O, 1.17 Å from the O and 4.31 Å from the Sr. The two empty sites are 2.66 Å apart. Of the host's other atoms, these have drawn together: O–Zr from 3.45 to 2.57 Å and Hf–O from 3.28 to 2.63 Å."}}, {"method": "HSE06", "charge": -1, "stable_for_fermi_levels_eV": null, "net_spin_μB": 1, "structure": "One Sr lies on a 7-fold site of Hf, with 8 O at 2.34 to 3.08 Å. One Sr lies 0.46 Å from a 7-fold site of Hf, with 8 O at 2.22 to 2.70 Å. Those two atoms are 3.69 Å apart. Of the host's other atoms, these have drawn together: Hf–O from 3.55 to 2.84 Å and O–O from 2.54 to 1.46 Å. Its largest moments, in μB, are 0.58 on O and 0.37 on O.", "energy_eV": {"HSE06": 24366.021}, "of_which_Kumagai_Oba_correction_eV": 0.253}, {"method": "HSE06", "charge": -2, "stable_for_fermi_levels_eV": [1.41, 1.67], "net_spin_μB": 0, "structure": "One Sr lies 0.42 Å from a 7-fold site of Hf, with 8 O at 2.22 to 2.72 Å. One Sr lies on a 7-fold site of Hf, with 8 O at 2.34 to 3.05 Å. Those two atoms are 3.69 Å apart. Of the host's other atoms, these have drawn together: Hf–O from 3.55 to 2.83 Å and O–O from 2.54 to 1.46 Å.", "energy_eV": {"HSE06": 24367.092}, "of_which_Kumagai_Oba_correction_eV": 0.633, "nearest_atoms": ["Sr -1.41 -1.18 0.10", "Sr 1.41 1.18 -0.10", "O -2.01 0.68 -0.96", "O -2.68 -2.50 1.36", "O 0.69 -1.07 -0.89", "O 0.02 2.51 1.23", "O -0.39 -0.16 1.96", "O 3.40 0.25 -1.00", "O 2.20 0.31 2.01", "O -2.82 -2.45 -1.43", "O 0.21 -2.39 -1.30", "O -0.14 2.50 -1.47", "O 2.84 2.79 1.22", "O 2.75 2.84 -1.45", "O 0.20 -2.77 1.29", "O -3.09 0.32 1.62"], "next_state_found": {"method": "HSE06", "higher_by_eV": {"HSE06": 0.08}, "net_spin_μB": 0, "structure": "One Sr lies on a 7-fold site of Hf, with 7 O at 2.25 to 2.95 Å. One Sr lies on a 7-fold site of Hf, with 8 O at 2.22 to 3.03 Å. Those two atoms are 3.72 Å apart. Of the host's other atoms, these have drawn together: O–O from 2.72 to 1.46 Å."}}, {"method": "HSE06", "charge": -3, "stable_for_fermi_levels_eV": null, "net_spin_μB": 1, "structure": "One Sr lies on a 7-fold site of Hf, with 8 O at 2.25 to 2.95 Å. One Sr lies on a 7-fold site of Hf, with 7 O at 2.29 to 2.46 Å. Those two atoms are 3.74 Å apart. Its largest moments, in μB, are 0.69 on O and 0.27 on O.", "energy_eV": {"HSE06": 24368.925}, "of_which_Kumagai_Oba_correction_eV": 1.152}, {"method": "HSE06", "charge": -4, "stable_for_fermi_levels_eV": [1.67, 5.58], "net_spin_μB": 0, "structure": "One Sr lies on a 7-fold site of Hf, with 8 O at 2.27 to 3.11 Å. One Sr lies on a 7-fold site of Hf, with 8 O at 2.27 to 3.08 Å. Those two atoms are 3.68 Å apart. Of the host's other atoms, these have drawn together: Zr–O from 3.23 to 2.47 Å.", "energy_eV": {"HSE06": 24370.438}, "of_which_Kumagai_Oba_correction_eV": 1.768, "nearest_atoms": ["Sr 1.31 1.28 0.01", "Sr -1.31 -1.28 -0.01", "O 0.22 -0.13 -1.38", "O -2.31 0.54 -0.93", "O -2.76 -2.46 1.36", "O -0.15 2.51 1.33", "O 3.26 0.26 -0.92", "O -0.56 -0.21 1.99", "O 2.04 0.30 2.09", "O 0.07 -2.78 1.32", "O -2.95 -2.47 -1.40", "O -0.05 -2.85 -1.42", "O 2.72 2.82 1.32", "O 2.60 2.85 -1.39", "O -0.33 2.57 -1.39"]}, {"method": "HSE06", "charge": -5, "stable_for_fermi_levels_eV": null, "net_spin_μB": 1, "structure": "One Sr lies on a 7-fold site of Hf, with 7 O at 2.29 to 2.49 Å. One Sr lies on a 7-fold site of Hf, with 8 O at 2.29 to 3.09 Å. Those two atoms are 3.56 Å apart. Of the host's other atoms, these have drawn together: O–Zr from 3.23 to 2.29 Å. Its largest moments, in μB, are 0.40 on Zr.", "energy_eV": {"HSE06": 24376.26}, "of_which_Kumagai_Oba_correction_eV": 2.513}, {"method": "HSE06", "charge": -6, "stable_for_fermi_levels_eV": null, "net_spin_μB": 0, "structure": "One Sr lies on a 7-fold site of Hf, with 8 O at 2.28 to 3.08 Å. One Sr lies on a 7-fold site of Hf, with 8 O at 2.27 to 2.57 Å. Those two atoms are 3.69 Å apart. Of the host's other atoms, these have drawn together: O–Zr from 3.45 to 2.80 Å and O–Hf from 3.45 to 2.86 Å.", "energy_eV": {"HSE06": 24381.868}, "of_which_Kumagai_Oba_correction_eV": 3.229}, {"method": "HSE06", "charge": -7, "stable_for_fermi_levels_eV": null, "net_spin_μB": 1, "structure": "One Sr lies on a 7-fold site of Hf, with 8 O at 2.27 to 3.10 Å. One Sr lies on a 7-fold site of Hf, with 8 O at 2.27 to 2.56 Å. Those two atoms are 3.69 Å apart. Of the host's other atoms, these have drawn together: Zr–Zr from 3.76 to 3.03 Å and O–Zr from 3.45 to 2.80 Å. Its largest moments, in μB, are 0.33 on Zr and 0.25 on Zr.", "energy_eV": {"HSE06": 24387.889}, "of_which_Kumagai_Oba_correction_eV": 4.22}, {"method": "HSE06", "charge": -8, "stable_for_fermi_levels_eV": null, "net_spin_μB": 0, "structure": "One Sr lies on a 7-fold site of Hf, with 8 O at 2.29 to 3.02 Å. One Sr lies on a 7-fold site of Hf, with 8 O at 2.25 to 2.61 Å. Those two atoms are 3.67 Å apart. Of the host's other atoms, these have drawn together: Zr–Zr from 3.76 to 3.08 Å, O–Zr from 3.45 to 2.58 Å and O–Hf from 3.28 to 2.30 Å. Of the host's other atoms, these have drawn apart: Zr–O from 2.26 to 3.11 Å and Zr–O from 2.15 to 2.79 Å.", "energy_eV": {"HSE06": 24393.373}, "of_which_Kumagai_Oba_correction_eV": 5.197}], "search": {"charges_tried": [-8, -7, -6, -5, -4, -3, -2, -1, 0, 1], "r2SCAN_relaxations_in_the_small_cell": 479, "r2SCAN_relaxations_in_the_main_cell": 67, "HSE06_relaxations": 64}, "host_crystal": {"lattice": "relaxed in r²SCAN", "primitive_cell_Å": ["0.0000 5.0513 0.0000", "-0.0078 0.0000 5.0786", "5.2656 0.0000 -0.0080"], "atoms_Å": ["Hf 0.1747 1.1744 0.0010", "Zr 5.1052 3.8692 2.5347", "Zr 2.4724 1.1821 2.5387", "Hf 2.8075 3.8769 -0.0031", "O 0.6838 2.1651 1.8207", "O 4.5383 2.8609 4.3656", "O 1.9054 2.1904 4.3696", "O 3.3166 2.8862 1.8166", "O 1.2180 4.8622 3.8199", "O 4.0558 0.1906 1.2611", "O 1.4230 4.8608 1.2651", "O 3.8508 0.1891 3.8159"], "static_permittivity_in_r2SCAN_xx_yy_zz": [20.5, 25.8, 24.5], "supercells": {"small": {"atoms": 96, "nearest_image_Å": 10.5}, "main": {"atoms": 144, "nearest_image_Å": 12.5, "matrix": [[-2, 1, -1], [1, -2, -1], [-1, -2, 1]], "k_point": [0.188, 0.187, -0.25]}, "large": {"atoms": 312, "nearest_image_Å": 16}}}, "notes_on_the_results": {"notes_with_values_in_HSE06_unless_they_name_another_method": ["Sr_Hf–Sr_Hf(+1) has more of the host's atoms off their sites than at -4, so its further carriers may be held by the rearranged host as much as by the defect.", "Sr_Hf–Sr_Hf(+1) wasn't searched in full, and its shape wasn't carried to further charges.", "Sr_Hf–Sr_Hf(0) has more of the host's atoms off their sites than at -4, so its further carriers may be held by the rearranged host as much as by the defect.", "Sr_Hf–Sr_Hf(-4) is metastable: in r²SCAN the same atoms are 0.22 eV lower as another defect, which isn't counted and wasn't itself searched. There: One Zr lies on a 7-fold site of Hf, with 7 O at 1.97 to 2.26 Å. One O lies between the sites, with 2 Hf at 2.00 to 2.77 Å, 2 Sr at 2.31 to 2.60 Å, 1 Zr at 2.38 Å and 3 O at 2.48 to 2.56 Å. One Sr lies on a 7-fold site of Zr, with 8 O at 2.27 to 3.00 Å. One Sr lies on a 7-fold site of Hf, with 7 O at 2.31 to 2.48 Å. A 3-fold site of O is empty, 3.74 Å from the Zr, 1.05 Å from the O and 2.08 Å from the Sr.", "The search of Sr_Hf–Sr_Hf(+1) was cut short, or few of its relaxations ended as this defect, so a lower state may be missing.", "Sr_Hf(+2) has more bonds between the host's anions than at -2, so its further holes may be held by the rearranged host as much as by the defect.", "Sr_Hf(+1) has more bonds between the host's anions than at -2, so its further holes may be held by the rearranged host as much as by the defect.", "Sr_Hf(+2) has a state in which atoms of the host have joined or left their sites to take the further holes, which isn't counted. It would lie under the less positive charges for a Fermi level below 0.96 eV. The state that is given lies 0.63 eV above it.", "In HSE06 the host traps a hole by itself, 0.34 eV from the band's edge, so a further one that a defect holds no more than 0.05 eV deeper isn't counted."]}, "run_times": ["search of many r²SCAN relaxations, four at a time, in the small cell, 12 runs (96 atoms): 1,020 to 3,621 s each on 16 vCPUs (AMD EPYC, Intel Xeon).", "r²SCAN relaxation, in the main cell, 68 runs: 69 to 766 s each on 8 vCPUs (AMD EPYC, Intel Xeon).", "HSE06 band edges, in the primitive cell (12 atoms): 27 s on 32 vCPUs (AMD EPYC).", "r²SCAN band edges, in the primitive cell, 2 runs (12 atoms): 9 to 48 s each on 32 vCPUs (AMD EPYC).", "HSE06 relaxation, in the main cell, 65 runs: 7 to 39 s each on one H100.", "r²SCAN relaxation, in the large cell: 78 s on 32 vCPUs (AMD EPYC).", "r²SCAN relaxation, in the large cell, 5 runs: 7 to 11 s each on one H100.", "PBE0 relaxation, in the main cell, 6 runs: 6 to 9 s each on one H100.", "PBE0 band edges, in the primitive cell (12 atoms): 24 s on 32 vCPUs (AMD EPYC)."]}